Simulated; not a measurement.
{"formula": "TaFeNi14", "space_group": "P4/mmm", "property": "Bader charges", "method": {"name": "r²SCAN, with Bader's analysis of the density", "program": "our DFT code", "known_error": "In our tests on over 100 crystals, our DFT code's and VASP's mean charges of an element differed by 0.01 e in the median, and by about 0.3 e at most, in perchlorates, where our DFT code's match a calculation with all the electrons."}, "notes": ["Sites are numbered by element in the order of the structure's list, and are given only where an element's atoms differ by 0.05 e or more.", "A Bader charge is not an oxidation state: in a salt it's usually smaller, and in an alloy it also counts how the atoms share the space.", "Our own script averages the atoms' charges, and gives any maximum of the density on a bond between two like atoms of a non-metal or metalloid to those atoms.", "Electrons between the atoms, as in an electride, count as an atom's unless the density has a maximum there.", "The values leave out spin–orbit coupling.", "The remaining notes are on the crystal's structure and ground state.", "r²SCAN puts the magnetic metals Cr, Fe and Co too low in energy beside many of their compounds, so one that has been made can seem unstable, most of all where that element is among its competing phases.", "r²SCAN can give a metal moments that are too large, or that the real one lacks, and can choose the wrong order."], "values": {"mean_charges_e": {"Ta": 1.31, "Fe": 0.6, "Ni": -0.14}, "charges_of_unlike_sites_e": {"Ni1": 0.05, "Ni2": -0.03, "Ni3": -0.03, "Ni4": -0.3, "Ni5": -0.16}, "mean_basin_volumes_Å3": {"Ta": 12.1, "Fe": 10.1, "Ni": 11.0}}, "structure": {"cell": {"a": 5.008, "c": 7.028}, "sites": [["Ta", "1a", 0, 0, 0], ["Fe", "1c", 0.5, 0.5, 0], ["Ni", "1b", 0, 0, 0.5], ["Ni", "1d", 0.5, 0.5, 0.5], ["Ni", "2e", 0, 0.5, 0.5], ["Ni", "2f", 0, 0.5, 0], ["Ni", "8r", 0.2531, 0.2531, 0.2556]], "relaxed_in": "r²SCAN", "starting_structure": "a calculated one from the Alexandria database"}, "ground_state": {"method": "r²SCAN", "program": "our DFT code", "energy_above_hull_meV_per_atom": 48, "magnetic_order": "ferromagnetic"}, "run_times": {"this_property": ["Our DFT code, r²SCAN single point with Bader charges (16 atoms, 1,210 k-points, spin-polarised): 3.9 min on 16 vCPUs (Intel Xeon)."]}}